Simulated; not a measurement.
{"formula": "LaScSb", "space_group": "I4/mmm", "property": "dilute substitutional solute", "of": {"solute": "Ni"}, "method": {"name": "r²SCAN+rVV10 supercell, relaxed in a fixed cell and corrected for its strain", "program": "dft", "known_error": "In pure non-magnetic metals, plain r²SCAN missed 22 measured heats of solution by 0.13 eV on average and up to 0.5, 32 changes of volume by 0.6 Å³ and up to 3.8, with transition metals' the worst, and 18 bindings with a vacancy by 0.07 eV and up to 0.2, and all three heats at saturation were 0.3 to 0.7 eV too high; no compound was checked; no magnet was checked in this functional."}, "notes": ["One atom of Ni took the place of one of Sb or Sc or La in a ferromagnetic supercell of 54 atoms that repeats every 12.8 Å, and the atoms were relaxed in the fixed cell. Each of three unlike sites was calculated.", "The values leave out spin–orbit coupling.", "The remaining notes are on the crystal's structure and ground state.", "r²SCAN+rVV10 can give a metal moments that are too large, or that the real one lacks, and can choose the wrong order."], "caution": "Some of these results are doubtful; see the notes after them.", "values": {"replaces": "Sb", "heat_of_solution_from_its_element_eV": -0.07, "chemical_potential_of_the_replaced_atom_for_that_heat_from_its_element_eV": -3.01, "heat_of_solution_at_saturation_eV": 0.88, "change_of_volume_Å3_per_solute_atom": -11.2}, "structure": {"cell": {"a": 4.483, "c": 17.101}, "sites": [["La", "4e", 0, 0, 0.1767], ["Sc", "4c", 0, 0.5, 0], ["Sb", "4e", 0, 0, 0.3778]], "relaxed_in": "r²SCAN+rVV10", "starting_structure": "a calculated one from the Materials Project"}, "ground_state": {"method": "r²SCAN+rVV10", "program": "dft", "energy_above_hull_meV_per_atom": 0, "magnetic_order": "ferromagnetic"}, "notes_on_the_results": {"notes": ["Its heat of solution on Sb is −0.07 eV, counted from ferromagnetic fcc Ni (space group Fm-3m), so dissolving it gives off heat. That is for the growth of the host that favours the solute most, with a chemical potential, counted from the element at 0 K, of −3.01 eV for Sb, in equilibrium with elemental Sc and solid La₂Sb from the Materials Project. The heat would be 0.88 eV on Sc and 2.09 eV on La, in the growth that favours each. So those differences needn't be site preferences. The Ni prefers the site of Sb to that of Sc by 1.06 eV where the host is grown poorest in Sb, the site of Sb to that of Sc by 0.74 eV where it is poorest in Sc, and the site of Sb to that of Sc by 0.50 eV where it is poorest in La. At saturation the heat on Sb is 0.88 eV, with chemical potentials, counted from the elements at 0 K, of −0.88 eV for Ni and −2.93 eV for Sb, in equilibrium with solid ScNi from the Materials Project, solid La₂Sb from the Materials Project and solid Sc₃Ni (structure by analogy). That heat depends on how stable solid Sc₃Ni really is, for which only a predicted structure was used. The higher the heat at saturation, the less dissolves.", "With the Ni on Sb, relaxing moves the nearest atoms: 4 Sc by 0.15 Å inwards; 5 La by 0.13 Å inwards on average. The Ni ends 0.43 Å off the site, and as nearest neighbours has 4 Sc at 2.64 Å, 5 La at 3.31 to 3.80 Å and 1 Sb at 3.76 Å. By the cell's stress and the host's bulk modulus, each atom of Ni would shrink the crystal by 11.2 Å³, or 39% of a mean atom's volume. For the fixed cell's strain, 0.01 eV has been taken off its energy there. The Ni has next to no moment. It changes the crystal's net moment by −3.77 μB.", "On Sc the Ni would change the volume by −9.1 Å³, ends 1.04 Å off the site, and has 2 Sc at 2.58 Å, 1 La at 2.74 Å and 2 Sb at 2.85 Å. On La it would change the volume by −5.6 Å³, ends 1.79 Å off the site, and has 4 Sc at 2.56 Å.", "No site between the atoms was calculated. Each cell was relaxed again after the Ni had been pushed 0.3 Å off its place, so that no symmetry could hold it. That lowered the cell's energy by 0.27 eV for the lone Ni on Sc, and the results above are for that form. A lower form may still have been missed. Zero-point motion and the entropy of vibrations are left out.", "The remaining notes are on the crystal's structure and ground state.", "Learned potentials relaxed some other structures of this formula and put them higher, and DFT didn't calculate them, so one may still be lower.", "Spin–orbit coupling takes the ground state's density of states at the Fermi level from 0.70 to 1.00 per eV per atom. So large a change may come from a sharp peak, and is then unreliable."]}, "run_times": {"this_property": ["Choice of a supercell: 3 s on 16 vCPUs (AMD EPYC).", "r²SCAN+rVV10 single point, 15 runs (spin-polarised): from 13 s (6 atoms, 1,125 k-points) to 22 min (54 atoms, 5×5×5 k-mesh) on 16 vCPUs (AMD EPYC), summing to 68 min.", "r²SCAN+rVV10 relaxation in a fixed cell, 10 runs (54 atoms, 16 k-points, spin-polarised): from 86 s (4 steps) to 11 min (11 steps) on 16 vCPUs (AMD EPYC), summing to 45 min.", "Together these used 30 vCPU-hours.", "Its runs, timed or not, include those on the perfect crystal, but not any shared ones behind its elements' energies and its competing phases."]}}